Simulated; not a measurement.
{"formula": "CaMg2RuH8", "space_group": "P-3m1", "property": "electric field gradients and quadrupole couplings", "method": {"name": "r²SCAN", "program": "dft", "known_error": "In our tests on 74 crystals, 83 quadrupole couplings of various elements lay typically 10% from the measured ones, and within 25% four times in five, though small ones can be far off."}, "notes": ["The gradients are for atoms at rest. Vzz is the tensor's principal value of largest size. A coupling is the size of eQVzz/h, for the isotope's tabulated quadrupole moment Q (Stone, IAEA, INDC(NDS)-0833, 2021). A site's number counts its element's sites in the structure's order.", "Our tests had no ²H.", "The remaining notes are on the crystal's structure and ground state.", "The gap in r²SCAN is typically 20 to 30% too narrow, by our tests."], "structure": {"cell": {"a": 4.582, "c": 6.276}, "sites": [["Ca", "1a", 0, 0, 0], ["Mg", "2d", "1/3", "2/3", 0.3644], ["Ru", "1b", 0, 0, 0.5], ["H", "2d", "1/3", "2/3", 0.0643], ["H", "6i", 0.1683, 0.8317, 0.6613]], "relaxed_in": "r²SCAN", "starting_structure": "a calculated one, made by putting other elements into a structure from the Materials Project or the Crystallography Open Database and relaxing it with the learned potential PET-OMat"}, "values": {"sites": {"Ca": {"Vzz_1e21_V_per_m2": -3.33, "asymmetry": 0.0, "isotope": "43Ca", "quadrupole_coupling_size_MHz": 3.29, "highest_NQR_line_MHz": 0.704}, "Mg": {"Vzz_1e21_V_per_m2": -0.67, "asymmetry": 0.0, "Vzz_axis": "along c (towards a neighbouring H)", "isotope": "25Mg", "quadrupole_coupling_size_MHz": 3.2, "highest_NQR_line_MHz": 0.96}, "Ru": {"Vzz_1e21_V_per_m2": 0.93, "asymmetry": 0.0, "isotope": "101Ru", "quadrupole_coupling_size_MHz": 10.4, "highest_NQR_line_MHz": 3.11}, "H1": {"Vzz_1e21_V_per_m2": 0.31, "asymmetry": 0.0, "isotope": "2H", "quadrupole_coupling_size_MHz": 0.021, "highest_NQR_line_MHz": 0.016}, "H2": {"Vzz_1e21_V_per_m2": 0.94, "asymmetry": 0.02, "isotope": "2H", "quadrupole_coupling_size_MHz": 0.065, "highest_NQR_line_MHz": 0.049}}}, "ground_state": {"method": "r²SCAN", "program": "dft", "energy_above_hull_meV_per_atom": 20, "magnetic_order": "none"}, "run_times": {"this_property": ["r²SCAN single point with electric field gradients (12 atoms, 384 k-points): 9 s on 4 vCPUs (Intel Xeon)."]}}